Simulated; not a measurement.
{"series": "Al(N(CH3)2)3I* → Al(N(CH3)2)2I* + N(CH3)2*, on the clean faces of conductors", "what_changes": "the face", "about": "These values are gathered from the members' own records, and the series may have further members that aren't given here. A pair of members is compared in the methods that have both. The methods disagree on it if two put it in opposite orders, each by more than any stated margin, and it's otherwise too close to tell if one is within that margin. Signs are counted likewise. A percentage is null where the mean size is within the margin. Agreement between methods doesn't show that they're right.", "quantities": [{"quantity": "the reaction's energy, in eV", "methods_and_checks": ["Plane-wave PAW DFT. rev-vdW-DF2 made the structures and vibrations, from starts that learned potentials proposed, and r²SCAN+rVV10, optB88-vdW and RPBE are single points on those structures. optB88-vdW is close kin to rev-vdW-DF2, so their agreement shows little, and RPBE has no dispersion, so it binds large fragments too weakly. A star marks what is adsorbed. Each fragment is alone in its cell on a clean face, where a film that grows is crowded and rough. Energies are electronic, with no zero-point energy unless they say so. Against 9 binding energies of H, O and small molecules on Ru, Rh and Ir, derived from measurements, the mean absolute error was 0.33 eV (29% of the mean size) in rev-vdW-DF2, 0.49 (43%) in r²SCAN+rVV10, 0.33 (29%) in optB88-vdW and 0.29 (25%) in RPBE. In rev-vdW-DF2, all of them were too strong. RPBE's error is mostly that of NH₃ and two alkanes, which it binds too weakly or not at all. In rev-vdW-DF2, 7 differences between them of over 0.2 eV (0.61 on average) were 25% off, and 100% had the right sign. So rev-vdW-DF2 missed our pass mark (0.2 eV and 25%, with differences under 50% off and 85% right in sign). Trends between faces are barely tested. No measured case had a halogen, a precursor or a large ligand, or was on Mo or a compound. In all 26 whole reactions that were checked against tabulated enthalpies (of metal halides, carbonyls and RuO₄), all four methods put the way from the gaseous precursor to the film too far uphill, by a mean 1.6 to 1.9 eV a molecule (47% to 57% of the mean size). Their spread doesn't show this error, and how it's shared among the steps is unknown."], "members": [{"member": "Al₃Sc(111)", "rev-vdW-DF2": -0.12, "r²SCAN+rVV10": -0.12, "optB88-vdW": -0.06, "RPBE": -0.37}, {"member": "Al₃Ta(110)", "rev-vdW-DF2": -1.14, "r²SCAN+rVV10": -1.2, "optB88-vdW": -1.06, "RPBE": -1.31}, {"member": "Al₃Ti(110)", "rev-vdW-DF2": -1.05, "r²SCAN+rVV10": -1.13, "optB88-vdW": -0.95, "RPBE": -1.18}, {"member": "D0₂₃-ZrAl₃(110)", "rev-vdW-DF2": -1.34, "r²SCAN+rVV10": -1.39, "optB88-vdW": -1.18, "RPBE": -1.15}, {"member": "γ-TiAl(110)", "rev-vdW-DF2": -0.67, "r²SCAN+rVV10": -0.66, "optB88-vdW": -0.57, "RPBE": -0.74}, {"member": "η₂-CuAl(001)", "rev-vdW-DF2": -0.32, "r²SCAN+rVV10": -0.04, "optB88-vdW": -0.38, "RPBE": -0.57}, {"member": "θ-CuAl₂(001)", "rev-vdW-DF2": -0.16, "r²SCAN+rVV10": -0.35, "optB88-vdW": -0.11, "RPBE": -0.4}, {"member": "θ-CuAl₂(101)", "rev-vdW-DF2": -0.64, "r²SCAN+rVV10": -0.84, "optB88-vdW": -0.61, "RPBE": -0.81}], "agreement": {"margin": 0.05, "all methods but RPBE": {"on_each_member's_sign": {"agree": 7, "disagree": 0, "too_close_to_tell": 1}, "on_each_pair's_order": {"agree": 24, "disagree": 2, "too_close_to_tell": 2}}, "all methods": {"on_each_member's_sign": {"agree": 7, "disagree": 0, "too_close_to_tell": 1}, "on_each_pair's_order": {"agree": 22, "disagree": 3, "too_close_to_tell": 3}}, "r²SCAN+rVV10 against rev-vdW-DF2": {"on_each_member's_sign": {"agree": 7, "disagree": 0, "too_close_to_tell": 1}, "on_each_pair's_order": {"agree": 24, "disagree": 2, "too_close_to_tell": 2}, "mean_difference": -0.0362, "mean_absolute_difference_as_percent_of_the_mean_size": 16.0, "mean_absolute_difference_in_changes_between_members_as_percent_of_their_mean_size": 29.4}, "optB88-vdW against rev-vdW-DF2": {"on_each_member's_sign": {"agree": 8, "disagree": 0}, "on_each_pair's_order": {"agree": 26, "disagree": 0, "too_close_to_tell": 2}, "mean_difference": 0.065, "mean_absolute_difference_as_percent_of_the_mean_size": 11.8, "mean_absolute_difference_in_changes_between_members_as_percent_of_their_mean_size": 13.2}, "RPBE against rev-vdW-DF2": {"on_each_member's_sign": {"agree": 8, "disagree": 0}, "on_each_pair's_order": {"agree": 24, "disagree": 1, "too_close_to_tell": 3}, "mean_difference": -0.136, "mean_absolute_difference_as_percent_of_the_mean_size": 27.0, "mean_absolute_difference_in_changes_between_members_as_percent_of_their_mean_size": 27.5}}}, {"quantity": "the barrier, as the rise from the reactants to the highest of them, the top and the products, in eV", "methods_and_checks": ["Plane-wave PAW DFT. rev-vdW-DF2 made the structures and vibrations, from starts that learned potentials proposed, and r²SCAN+rVV10, optB88-vdW and RPBE are single points on those structures. optB88-vdW is close kin to rev-vdW-DF2, so their agreement shows little, and RPBE has no dispersion, so it binds large fragments too weakly. A star marks what is adsorbed. Each fragment is alone in its cell on a clean face, where a film that grows is crowded and rough. Energies are electronic, with no zero-point energy unless they say so. Against 15 barriers of small molecules on Ru, Rh, Ir and NiAl, derived from measurements (three are those of functionals that match molecular beams, one of them RPBE), the mean absolute error was 0.41 eV (46% of the mean size) in rev-vdW-DF2, 0.50 (55%) in r²SCAN+rVV10, 0.35 (39%) in optB88-vdW and 0.16 (18%) in RPBE. On average rev-vdW-DF2 put the 7 from the gas 0.56 eV (77%) too low, the 5 splittings on the surface 0.29 eV (31%) too low and the 3 recombinations 0.28 eV (22%) too high. In rev-vdW-DF2, 29 differences between them of over 0.2 eV (0.87 on average) were 58% off, and 86% had the right sign. So rev-vdW-DF2 missed our pass mark (0.2 eV and 25%, with differences under 50% off and 85% right in sign). RPBE met it. Trends between faces are barely tested. No measured case had a halogen, a precursor or a large ligand, or was on Mo or a silicide. In all 26 whole reactions that were checked against tabulated enthalpies (of metal halides, carbonyls and RuO₄), all four methods put the way from the gaseous precursor to the film too far uphill, by a mean 1.6 to 1.9 eV a molecule (47% to 57% of the mean size). Their spread doesn't show this error, and how it's shared among the steps is unknown."], "members": [{"member": "Al₃Sc(111)", "rev-vdW-DF2": 0.63, "r²SCAN+rVV10": 0.62, "optB88-vdW": 0.72, "RPBE": 0.67}, {"member": "Al₃Ta(110)", "rev-vdW-DF2": 0.26, "r²SCAN+rVV10": 0.28, "optB88-vdW": 0.29, "RPBE": 0.27}, {"member": "Al₃Ti(110)", "rev-vdW-DF2": 0.42, "r²SCAN+rVV10": 0.45, "optB88-vdW": 0.47, "RPBE": 0.42}, {"member": "D0₂₃-ZrAl₃(110)", "rev-vdW-DF2": 0.31, "r²SCAN+rVV10": 0.39, "optB88-vdW": 0.41, "RPBE": 0.67}, {"member": "γ-TiAl(110)", "rev-vdW-DF2": 0.56, "r²SCAN+rVV10": 0.61, "optB88-vdW": 0.61, "RPBE": 0.57}, {"member": "η₂-CuAl(001)", "note": "The reactants are still whole on both sides of this saddle, so it only changes how they're bound.", "rev-vdW-DF2": 0.81, "r²SCAN+rVV10": 0.96, "optB88-vdW": 0.81, "RPBE": 0.67}, {"member": "θ-CuAl₂(001)", "note": "The reactants are still whole on both sides of this saddle, so it only changes how they're bound.", "rev-vdW-DF2": 0.65, "r²SCAN+rVV10": 0.75, "optB88-vdW": 0.62, "RPBE": 0.52}, {"member": "θ-CuAl₂(101)", "rev-vdW-DF2": 0.13, "r²SCAN+rVV10": 0.12, "optB88-vdW": 0.12, "RPBE": 0.14}], "agreement": {"margin": 0.05, "all methods but RPBE": {"on_each_member's_sign": {"agree": 8, "disagree": 0}, "on_each_pair's_order": {"agree": 24, "disagree": 1, "too_close_to_tell": 3}}, "all methods": {"on_each_member's_sign": {"agree": 8, "disagree": 0}, "on_each_pair's_order": {"agree": 18, "disagree": 4, "too_close_to_tell": 6}}, "r²SCAN+rVV10 against rev-vdW-DF2": {"on_each_member's_sign": {"agree": 8, "disagree": 0}, "on_each_pair's_order": {"agree": 25, "disagree": 0, "too_close_to_tell": 3}, "mean_difference": 0.0512, "mean_absolute_difference_as_percent_of_the_mean_size": 11.9, "mean_absolute_difference_in_changes_between_members_as_percent_of_their_mean_size": 23.9}, "optB88-vdW against rev-vdW-DF2": {"on_each_member's_sign": {"agree": 8, "disagree": 0}, "on_each_pair's_order": {"agree": 25, "disagree": 0, "too_close_to_tell": 3}, "mean_difference": 0.035, "mean_absolute_difference_as_percent_of_the_mean_size": 9.5, "mean_absolute_difference_in_changes_between_members_as_percent_of_their_mean_size": 20.2}, "RPBE against rev-vdW-DF2": {"on_each_member's_sign": {"agree": 8, "disagree": 0}, "on_each_pair's_order": {"agree": 19, "disagree": 3, "too_close_to_tell": 6}, "mean_difference": 0.02, "mean_absolute_difference_as_percent_of_the_mean_size": 18.6, "mean_absolute_difference_in_changes_between_members_as_percent_of_their_mean_size": 56.1}}}]}